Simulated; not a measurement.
{"formula": "Gd6IrCl10", "space_group": "P-1", "property": "relaxed structure and formation energy", "method": {"name": "r²SCAN+rVV10", "program": "dft", "known_error": "On compounds with a large volume per atom in our tests, it missed measured formation enthalpies by 0.06 eV per atom and volumes by 1.7% on average. Its competing phases and elements may have used any of our builds. Put on one zero, their energies agreed within 0.13 meV per atom in nine of ten, but about one magnetic run in fifty ended in another state."}, "notes": ["A learned potential took the relaxation's first steps, and DFT finished it. No distortion of lower symmetry was looked for, except any that an order of spins or orbitals brings, so the crystal may be unstable against one.", "The values with spin–orbit coupling rest on a further run, with no atom moved and the spins started along c. All the others leave it out.", "The hull is built from a list of measured and predicted phases of these elements, in the same method. Most of those were relaxed by a learned potential and then loosely by DFT, which in a few left the potential's cell as it was.", "In our tests the cohesive energies of 22 transition metals missed by 0.4 eV per atom on average, and a compound carries its elements' errors in proportion.", "A label such as Gd1 counts that element's sites, in the structure's order.", "The formation energy is relative to ferromagnetic hcp Gd, fcc Ir and Cl₂ molecules.", "Our list of phases has no other structure of this formula, so none was compared.", "Its gap is called direct or indirect in the zone of the magnetic cell, which is twice as large as the crystal's primitive cell and folds its bands.", "r²SCAN+rVV10 can choose the wrong magnetic order, or give one to a crystal that really has none."], "caution": "Some of these results are doubtful; see the notes after them.", "structure": {"cell": {"a": 7.129, "b": 8.873, "c": 8.8, "alpha": 110.61, "beta": 108.24, "gamma": 96.95}, "sites": [["Gd", "2i", 0.018, 0.8925, 0.6861], ["Gd", "2i", 0.1398, 0.7463, 0.0539], ["Gd", "2i", 0.3911, 0.2057, 0.1618], ["Ir", "1a", 0, 0, 0], ["Cl", "2i", 0.0984, 0.836, 0.3745], ["Cl", "2i", 0.1868, 0.6339, 0.7316], ["Cl", "2i", 0.2565, 0.4568, 0.0771], ["Cl", "2i", 0.3789, 0.2895, 0.4809], ["Cl", "2i", 0.4412, 0.0765, 0.8267]], "relaxed_in": "r²SCAN+rVV10", "before_relaxation": {"source": "a guess, made by putting other elements into another crystal's structure, and relaxing or resizing it with learned potentials", "space_group": "P-1", "cell": {"a": 7.22, "b": 8.977, "c": 8.978, "alpha": 109.78, "beta": 106.65, "gamma": 96.93}, "sites": [["Gd", "2i", 0.0292, 0.8915, 0.688], ["Gd", "2i", 0.1396, 0.7542, 0.0561], ["Gd", "2i", 0.3693, 0.1984, 0.1497], ["Ir", "1a", 0, 0, 0], ["Cl", "2i", 0.099, 0.8452, 0.3747], ["Cl", "2i", 0.2109, 0.6482, 0.7479], ["Cl", "2i", 0.2375, 0.4573, 0.0852], ["Cl", "2i", 0.348, 0.2943, 0.4619], ["Cl", "2i", 0.4497, 0.0716, 0.8271]]}}, "values": {"formation_energy_eV_per_atom": -2.248, "energy_above_hull_meV_per_atom": 20, "cohesive_energy_eV_per_atom": 4.98, "band_gap_eV": 0.19, "gap_is_direct": false, "least_direct_gap_eV": 0.28, "density_g_per_cm3": 5.18, "volume_Å3_per_atom": 28.1, "magnetic_order": "antiferromagnetic", "kind_of_order_is_decided_in_this_method": true, "net_moment_μB_per_formula_unit": 0.0, "formation_energy_with_spin_orbit_eV_per_atom": -2.247, "band_gap_with_spin_orbit_eV": 0.18, "dimensions_of_bonding": 3, "is_polar": false, "nearest_neighbours_Å": {"Gd–Ir": 2.64, "Gd–Cl": 2.67}, "neighbours": {"Gd1, Gd2 and Gd3": "1 Ir at 2.64 to 2.75 Å and 5 Cl at 2.67 to 2.92 Å", "Ir": "6 Gd (2 at 2.64, 2 at 2.70 and 2 at 2.75 Å) [octahedron, angles 87 to 93°]", "Cl1, Cl2 and Cl3": "3 Gd at 2.77 to 2.87 Å", "Cl4": "2 Gd at 2.67 and 2.72 Å (87° apart)", "Cl5": "4 Gd (1 at 2.87, 1 at 2.89 and 2 at 2.92 Å)"}, "shortest_distances_of_other_pairs_Å": {"Gd–Gd": 3.7}, "lowest_mixture_of_other_formulas": [{"formula": "Gd11Ir3Cl15", "space_group": "P6_3/m", "share_of_atoms": 0.569, "formation_energy_eV_per_atom": -2.111, "structure_is_from": "OQMD"}, {"formula": "GdCl2", "space_group": "R3m", "share_of_atoms": 0.353, "formation_energy_eV_per_atom": -2.429, "structure_is_from": "Alexandria"}, {"formula": "GdCl3", "space_group": "P6_3/m", "share_of_atoms": 0.078, "formation_energy_eV_per_atom": -2.69, "structure_is_from": "the Materials Project"}], "energy_above_that_mixture_meV_per_atom": 20}, "notes_on_the_results": {"notes": ["Through its 5 Cl, Gd1 shares edges with 2 Gd, and corners with 6 Gd (Gd–Cl–Gd 85 to 177°). Through its 5 Cl, Gd2 shares edges with 2 Gd, and corners with 7 Gd (Gd–Cl–Gd 85 to 177°). Through its 5 Cl, Gd3 shares edges with 3 Gd, and corners with 5 Gd (Gd–Cl–Gd 85 to 170°). That count leaves out Ir.", "Without a learned potential's first steps, DFT ends in a similar structure, which isn't clearly lower.", "Spin–orbit coupling changes the gap by at most a third, and on average narrows the direct gaps by under a third of the least one, so the bands are taken not to be inverted by it. Its band edges weren't searched for again with spin–orbit coupling, so its gap with that may be too wide.", "In r²SCAN+rVV10, a gap as narrow as this crystal's is often half the real one, or less."]}, "run_times": {"relaxation_and_ground_state": ["The learned potential PET-OMat, first guess at the structure, which DFT may not use (17 atoms): 9 s on 4 vCPUs (Intel Xeon).", "r²SCAN+rVV10 single point, 107 runs (spin-polarised): from 8 s (17 atoms, 36 k-points, light settings) to 2.4 min (17 atoms, 128 k-points) on 16 vCPUs, summing to 48 min.", "r²SCAN+rVV10 relaxation, 11 runs (spin-polarised): from 17 s (17 atoms, 36 k-points, 2 steps) to 2.1 min (17 atoms, 80 k-points, 10 steps) on 16 vCPUs (AMD EPYC), summing to 10 min.", "r²SCAN+rVV10 single point with band energies, 4 runs (34 atoms, spin-polarised): from 24 s (18 k-points, bands at 15 k-points) to 2.7 min (126 k-points, bands at 108 k-points) on 16 vCPUs (AMD EPYC), summing to 6.7 min.", "r²SCAN+rVV10+SOC single point with band energies (34 atoms, 18 k-points, bands at 15 k-points): 5.8 min on 16 vCPUs (Intel Xeon).", "Together these used 19 vCPU-hours."]}}